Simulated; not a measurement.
{"formula": "ZrMnIn5", "space_group": "P4/mmm", "property": "relaxed structure and formation energy", "method": {"name": "r²SCAN", "program": "dft", "known_error": "On magnetic metals in our tests, it missed measured formation enthalpies by 0.08 eV per atom and volumes by 2% on average. Its competing phases and elements may have used any of our builds. Put on one zero, their energies agreed within 0.13 meV per atom in nine of ten, but about one magnetic run in fifty ended in another state."}, "notes": ["A learned potential took the relaxation's first steps, and DFT finished it. No distortion of lower symmetry was looked for, except any that an order of spins or orbitals brings, so the crystal may be unstable against one.", "The hull is built from a list of measured and predicted phases of these elements, in the same method. Most of those were relaxed by a learned potential and then loosely by DFT, which in a few left the potential's cell as it was.", "In our tests the cohesive energies of 22 transition metals missed by 0.4 eV per atom on average, and a compound carries its elements' errors in proportion.", "The states at the Fermi level are averaged over about 0.1 eV.", "A label such as In1 counts that element's sites, in the structure's order.", "Our list of phases has no other structure of this formula, so none was compared.", "r²SCAN can give a metal moments that are too large, or that the real one lacks, and can choose the wrong order."], "values": {"formation_energy_eV_per_atom": -0.168, "energy_above_hull_meV_per_atom": 46, "cohesive_energy_eV_per_atom": 3.16, "band_gap_eV": 0.0, "states_at_fermi_level_per_eV_per_atom": 0.32, "unenhanced_sommerfeld_coefficient_mJ_per_K2_per_mol_of_atoms": 0.75, "density_g_per_cm3": 7.71, "volume_Å3_per_atom": 22.17, "magnetic_order": "antiferromagnetic", "kind_of_order_is_decided_in_this_method": true, "net_moment_μB_per_formula_unit": 0.0, "dimensions_of_bonding": 3, "is_polar": false, "nearest_neighbours_Å": {"Mn–In": 2.75, "In–In": 3.11, "Zr–In": 3.18}, "neighbours": {"Zr": "12 In (8 at 3.18 and 4 at 3.20 Å) [cuboctahedron]", "Mn": "8 In at 2.75 Å [cube]", "In1": "8 In at 3.18 Å and 4 Zr at 3.20 Å [cuboctahedron]", "In2": "2 Mn at 2.75 Å (111° apart), 7 In (1 at 3.11, 2 at 3.18 and 4 at 3.20 Å) and 2 Zr at 3.18 Å"}, "shortest_distances_of_other_pairs_Å": {"Zr–Mn": 3.79}, "lowest_mixture_of_other_formulas": [{"formula": "ZrIn3", "space_group": "I4/mmm", "share_of_atoms": 0.476, "formation_energy_eV_per_atom": -0.335, "structure_is_from": "the Materials Project"}, {"formula": "Mn2In3", "space_group": "P-3m1", "share_of_atoms": 0.357, "formation_energy_eV_per_atom": -0.052, "structure_is_by_analogy": true}, {"formula": "ZrIn6", "space_group": "P6_3/mmc", "share_of_atoms": 0.167, "formation_energy_eV_per_atom": -0.219, "structure_is_from": "our own calculations"}], "energy_above_that_mixture_meV_per_atom": 46}, "structure": {"cell": {"a": 4.526, "c": 7.574}, "sites": [["Zr", "1a", 0, 0, 0], ["Mn", "1b", 0, 0, 0.5], ["In", "1c", 0.5, 0.5, 0], ["In", "4i", 0, 0.5, 0.2947]], "relaxed_in": "r²SCAN", "before_relaxation": {"source": "a guess, made by putting other elements into a known structure and scaling its cell", "space_group": "P4/mmm", "cell": {"a": 4.576, "c": 7.367}, "sites": [["Zr", "1a", 0, 0, 0], ["Mn", "1b", 0, 0, 0.5], ["In", "1c", 0.5, 0.5, 0], ["In", "4i", 0, 0.5, 0.3023]]}}, "notes_on_the_results": {"notes": ["The formation energy is relative to ω-Zr (lower in r²SCAN than its usual form), antiferromagnetic δ-Mn (lower in r²SCAN than its usual form) and tetragonal In."]}, "run_times": {"relaxation_and_ground_state": ["The learned potential PET-OMat, first guess at the structure, which DFT may not use (7 atoms): 11 s on 4 vCPUs (AMD EPYC).", "r²SCAN single point, 13 runs (spin-polarised): from 8 s (7 atoms, 75 k-points) to 28 s (14 atoms, 144 k-points, light settings) on 4 vCPUs (AMD EPYC), summing to 3.5 min.", "r²SCAN single point, 6 runs (14 atoms, spin-polarised): from 6 s (144 k-points, light settings) to 20 s (288 k-points) on 16 vCPUs (AMD EPYC), summing to 76 s.", "r²SCAN relaxation, 4 runs (spin-polarised): from 13 s (7 atoms, 256 k-points, 7 steps) to 33 s (14 atoms, 288 k-points, 4 steps) on 16 vCPUs (AMD EPYC), summing to 1.7 min.", "r²SCAN single point with band energies (14 atoms, 288 k-points, bands at 70 k-points, spin-polarised): 32 s on 16 vCPUs (AMD EPYC).", "Together these used 70 vCPU-minutes."]}}